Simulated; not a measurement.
{"formula": "Mg10TiSnO8(BO3)4", "space_group": "C2/m", "property": "refractive index and optical absorption", "method": {"name": "r²SCAN by independent particles, moved to HSE06's gap, without excitons, local fields, phonons or spin–orbit coupling", "program": "dft", "known_error": "In our tests on 54 crystals with direct gaps over 1.2 eV, it missed the refractive index measured below the gap by 3% on average, while Abbe numbers were about a quarter too high, and absorption near the edge was often only half the measured."}, "notes": ["The onsets share the error of HSE06's gap. In our tests on 35 oxides of early transition metals to which it gave over 4 eV, HSE06's gap was always wider than the measured one, mostly an edge of absorption, by 1.0 eV on average.", "Coordinates of k are in the reciprocal axes of the conventional cell.", "The remaining notes are on the crystal's structure and ground state.", "In a wide-gap oxide of Ti, V, Nb, Ta, Mo or W, the gap in r²SCAN is typically 0 to 15% below the measured edge of absorption, by our tests."], "values": {"refractive_index_at_long_wavelengths": 1.73, "electronic_permittivity": 3.0, "refractive_index_at_589_nm": 1.75, "refractive_index_at_589_nm_by_polarisation": {"at 24° from c": 1.73, "along b": 1.76, "at 13° from a": 1.78}, "birefringence_at_long_wavelengths": 0.045, "birefringence_at_589_nm": 0.049, "abbe_number": 50, "onset_of_direct_absorption_at_1_per_μm_eV": 5.27, "onset_above_band_gap_eV": 0.05, "onset_of_direct_absorption_at_10_per_μm_eV": 5.63, "direct_absorption_at_589_nm_per_μm": 0, "efficiency_of_an_ideal_solar_cell_0.5_μm_thick_by_direct_absorption_percent": 0.0}, "structure": {"cell": {"a": 18.596, "b": 6.065, "c": 15.418, "beta": 126.89}, "sites": [["Mg", "4g", 0, 0.24, 0], ["Mg", "4h", 0, 0.2482, 0.5], ["Mg", "4i", 0.0601, 0, 0.3823], ["Mg", "4i", 0.1776, 0, 0.1192], ["Mg", "4i", 0.2426, 0, 0.9977], ["Mg", "4i", 0.2465, 0, 0.4993], ["Mg", "8j", 0.1383, 0.2546, 0.7812], ["Mg", "8j", 0.1416, 0.2476, 0.2831], ["Ti", "4i", 0.4371, 0, 0.6134], ["Sn", "4i", 0.3222, 0, 0.8841], ["B", "4i", 0.0394, 0, 0.8577], ["B", "4i", 0.1799, 0, 0.637], ["B", "4i", 0.3159, 0, 0.3596], ["B", "4i", 0.4553, 0, 0.1404], ["O", "4i", 0.0468, 0, 0.2386], ["O", "4i", 0.0528, 0, 0.9561], ["O", "4i", 0.0941, 0, 0.5421], ["O", "4i", 0.1117, 0, 0.8532], ["O", "4i", 0.1896, 0, 0.7346], ["O", "4i", 0.2409, 0, 0.3578], ["O", "4i", 0.2562, 0, 0.6422], ["O", "4i", 0.3081, 0, 0.2651], ["O", "4i", 0.3814, 0, 0.1395], ["O", "4i", 0.4026, 0, 0.4586], ["O", "4i", 0.4481, 0, 0.0451], ["O", "4i", 0.4589, 0, 0.7615], ["O", "8j", 0.0163, 0.2679, 0.6426], ["O", "8j", 0.1228, 0.2539, 0.1439], ["O", "8j", 0.1532, 0.2641, 0.4244], ["O", "8j", 0.2321, 0.257, 0.0776]], "relaxed_in": "r²SCAN", "starting_structure": "a calculated one from the Materials Project"}, "ground_state": {"method": "r²SCAN", "program": "dft", "energy_above_hull_meV_per_atom": 0, "magnetic_order": "none"}, "notes_on_the_results": {"notes": ["Every transition is moved up by 1.37 eV, which makes the least direct gap 5.24 eV, as in HSE06. That is also its band gap, to within 0.02 eV. The calculated cell is nearly 2 copies of a smaller one, whose bands it folds together, so the least direct gap here may be an indirect gap of that smaller cell.", "The transition across r²SCAN's least direct gap, at the zone-boundary point k = (0, 0, 0.5) in this cell's folded zone, is weak: its Kane energy 2|p|²/m is 0.03 eV, as a mean over polarisations. That is summed over the 2 transitions within about 0.03 eV of the lowest. The first transition at that point whose mean Kane energy is 1 eV or more lies 1.85 eV higher.", "The polarisations' onsets lie close together: their spread, from where one reaches 1 per μm to where all do, is 0.03 eV.", "Up to 12 eV, the mean ε₂, smoothed by 0.1 eV, has peaks of 1.4 at 5.9 eV, 2.2 at 9.3 eV and 2.8 at 11.7 eV.", "The remaining notes are on the crystal's structure and ground state.", "The crystal's relaxation began in space group P-1 with 72 atoms in the primitive cell, and ended within 0.03 Å of the higher symmetry of space group C2/m."]}, "run_times": {"this_property": ["HSE06 single point with band energies (72 atoms, 12 k-points, bands at 8 k-points): 90 s on 32 vCPUs (Intel Xeon).", "r²SCAN single point with independent-particle optics, 2 runs (72 atoms, 24 k-points): 31 s (1 k-point for the optics, 118 empty bands) and 44 min (181 empty bands, k·p interpolation between the k-points) on 16 vCPUs.", "Together these used 13 vCPU-hours."]}}